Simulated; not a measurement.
{"formula": "Nb6VNi", "space_group": "I4/mmm", "property": "relaxed structure and formation energy", "method": {"name": "r²SCAN", "program": "dft", "known_error": "On magnetic metals in our tests, it missed measured formation enthalpies by 0.08 eV per atom and volumes by 2% on average. Its competing phases and elements may have used any of our builds. Put on one zero, their energies agreed within 0.13 meV per atom in nine of ten, but about one magnetic run in fifty ended in another state."}, "notes": ["A learned potential took the relaxation's first steps, and DFT finished it. No distortion of lower symmetry was looked for, except any that an order of spins or orbitals brings, so the crystal may be unstable against one.", "The hull is built from a list of measured and predicted phases of these elements, in the same method. Most of those were relaxed by a learned potential and then loosely by DFT, which in a few left the potential's cell as it was.", "In our tests the cohesive energies of 22 transition metals missed by 0.4 eV per atom on average, and a compound carries its elements' errors in proportion.", "The states at the Fermi level are averaged over about 0.1 eV.", "A label such as Nb1 counts that element's sites, in the structure's order.", "The formation energy is relative to bcc Nb, bcc V and ferromagnetic fcc Ni.", "Our list of phases has no other structure of this formula, so none was compared.", "r²SCAN can give a metal moments that are too large, or that the real one lacks, and can choose the wrong order."], "structure": {"cell": {"a": 4.569, "c": 12.72}, "sites": [["Nb", "4e", 0, 0, 0.2452], ["Nb", "8g", 0, 0.5, 0.1199], ["V", "2a", 0, 0, 0], ["Ni", "2b", 0, 0, 0.5]], "relaxed_in": "r²SCAN", "before_relaxation": {"source": "a calculated one from the Alexandria database", "space_group": "I4/mmm", "cell": {"a": 4.583, "c": 12.86}, "sites": [["Nb", "4e", 0, 0, 0.245], ["Nb", "8g", 0, 0.5, 0.1197], ["V", "2a", 0, 0, 0], ["Ni", "2b", 0, 0, 0.5]]}}, "values": {"formation_energy_eV_per_atom": 0.021, "energy_above_hull_meV_per_atom": 100, "cohesive_energy_eV_per_atom": 5.97, "band_gap_eV": 0.0, "states_at_fermi_level_per_eV_per_atom": 0.89, "unenhanced_sommerfeld_coefficient_mJ_per_K2_per_mol_of_atoms": 2.1, "density_g_per_cm3": 8.34, "volume_Å3_per_atom": 16.6, "magnetic_order": "antiferromagnetic", "kind_of_order_is_decided_in_this_method": true, "net_moment_μB_per_formula_unit": 0.0, "dimensions_of_bonding": 3, "is_polar": false, "nearest_neighbours_Å": {"Nb–Ni": 2.75, "Nb–V": 2.75, "Nb–Nb": 2.79}, "neighbours": {"Nb1": "12 Nb (4 at 2.79, 4 at 2.86 and 4 at 3.23 Å), 1 V at 3.12 Å and 1 Ni at 3.24 Å", "Nb2": "2 V at 2.75 Å, 2 Ni at 2.75 Å and 10 Nb at 2.79 to 3.31 Å", "V": "10 Nb (8 at 2.75 and 2 at 3.12 Å) and 4 Ni at 3.23 Å", "Ni": "10 Nb (8 at 2.75 and 2 at 3.24 Å) and 4 V at 3.23 Å"}, "lowest_mixture_of_other_formulas": [{"formula": "Nb", "share_of_atoms": 0.481}, {"formula": "Nb2Ni", "space_group": "I4/mcm", "share_of_atoms": 0.288, "formation_energy_eV_per_atom": -0.169, "structure_is_by_analogy": true}, {"formula": "Nb8V13Ni3", "space_group": "Pmm2", "share_of_atoms": 0.231, "formation_energy_eV_per_atom": -0.132, "structure_is_from": "our own calculations"}], "energy_above_that_mixture_meV_per_atom": 100}, "run_times": {"relaxation_and_ground_state": ["The learned potential PET-OMat, first guess at the structure, which DFT may not use (8 atoms): 12 s on 4 vCPUs (Intel Xeon).", "r²SCAN single point, 7 runs: from 7 s (8 atoms, 243 k-points, light settings) to 49 s (16 atoms, 128 k-points, spin-polarised, light settings) on 4 vCPUs, summing to 2.6 min.", "r²SCAN single point, 4 runs (16 atoms, spin-polarised): from 13 s to 51 s (both of those: 128 k-points, light settings) on 16 vCPUs (AMD EPYC), summing to 2.0 min.", "r²SCAN relaxation, 2 runs (spin-polarised, 4 steps): 13 s (8 atoms, 256 k-points) and 66 s (16 atoms, 400 k-points) on 16 vCPUs (AMD EPYC).", "r²SCAN single point with band energies (16 atoms, 400 k-points, bands at 166 k-points, spin-polarised): 63 s on 16 vCPUs (AMD EPYC).", "Together these used 81 vCPU-minutes."]}}